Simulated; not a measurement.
{"formula": "SrCrZr2N4", "space_group": "Cmcm", "property": "plasma frequency and Fermi velocity", "method": {"name": "r²SCAN", "program": "The DFT code and BoltzTraP2 26.3.1", "known_error": "In our tests on 28 metals, its plasma frequencies missed the measured ones by 13% in the median and were mostly too high, most of all in the magnets Fe and FeSn, at 1.7 and 2.6 times the measured."}, "notes": ["BoltzTraP2 interpolated the bands from 4284 irreducible k-points. The sums over the Fermi surface are at 300 K, without spin–orbit coupling. The plasma frequency is Drude's, unscreened. All electrons are taken to have one mean free path λ, which isn't calculated. Correlations that make electrons heavier are left out.", "These are the figures of the magnetic order that is given, and can change much with that order.", "The remaining notes are on the crystal's structure and ground state.", "A non-collinear magnetic order, of which none was calculated, may be lower.", "r²SCAN can give a metal moments that are too large, or that the real one lacks, and can choose the wrong order."], "caution": "The crystal's structure or ground state is in some doubt; see the notes after the results.", "structure": {"cell": {"a": 3.285, "b": 11.35, "c": 11.265}, "sites": [["Sr", "4c", 0, 0.0954, 0.25], ["Cr", "4c", 0, 0.8274, 0.25], ["Zr", "8f", 0, 0.3692, 0.0428], ["N", "4a", 0, 0, 0], ["N", "4c", 0, 0.4142, 0.25], ["N", "8f", 0, 0.263, 0.6124]], "relaxed_in": "r²SCAN", "starting_structure": "a calculated one from the Alexandria database"}, "values": {"plasma_frequency_eV": 2.07, "rms_fermi_velocity_1e5_m_per_s": 2.53, "resistivity_times_mean_free_path_1e-16_ohm_m2": 33.6, "lowest_plasma_frequency_eV": 1.1, "highest_plasma_frequency_eV": 3.07, "resistivity_times_mean_free_path_along_best_axis_1e-16_ohm_m2": 16.8, "resistivity_times_mean_free_path_along_worst_axis_1e-16_ohm_m2": 87.7}, "ground_state": {"method": "r²SCAN", "program": "dft", "energy_above_hull_meV_per_atom": 56, "magnetic_order": "antiferromagnetic"}, "notes_on_the_results": {"notes": ["The plasma frequency is 3.07 eV along a, 1.49 along c and 1.10 along b, with a root mean square of 2.07. On their own k-mesh, these sums have 0.34 states per eV and atom at the Fermi level.", "The resistivity times λ is 16.8 × 10⁻¹⁶ Ω m² along a, 54.7 along c and 87.7 along b, with a harmonic mean of 33.6.", "The remaining notes are on the crystal's structure and ground state.", "Without a U, r²SCAN may turn an insulating nitride with moments into a metal: in our tests HSE06 opened a gap of over 0.3 eV in 12 of 40 such metals."]}, "run_times": {"this_property": ["r²SCAN single point with band energies, 24 runs (32 atoms, 288 k-points, spin-polarised): from 53 s (bands at 44 k-points) to 2.6 min (bands at 400 k-points) on 16 vCPUs (AMD EPYC), summing to 48 min.", "BoltzTraP2, band interpolation and Boltzmann transport, 5 runs (32 atoms, 16 bands): from 5 s (240 irreducible k-points) to 20 s (1,602 irreducible k-points) on 4 vCPUs (AMD EPYC), summing to 50 s.", "BoltzTraP2, band interpolation and Boltzmann transport (32 atoms, 16 bands, 4,284 irreducible k-points): 1.7 min on 32 vCPUs (AMD EPYC).", "Together these used 14 vCPU-hours."]}}